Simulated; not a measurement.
{"formula": "Co2RuInN", "space_group": "P4/mmm", "property": "electric field gradients and quadrupole couplings", "method": {"name": "r²SCAN", "program": "dft", "known_error": "In our tests on 74 crystals, none a known magnet or with a U, 83 quadrupole couplings lay typically 10% from the measured ones, but small ones can be far off, and in four salts with nearly degenerate d orbitals Fe's Mössbauer splittings were mostly 1.6 to 3 times too large."}, "notes": ["The gradients are for atoms at rest. Vzz is the tensor's principal value of largest size. A coupling is the size of eQVzz/h, for the isotope's tabulated quadrupole moment Q (Stone, IAEA, INDC(NDS)-0833, 2021).", "Spin–orbit coupling is left out, which can move the gradients at and beside In. In our tests it moved some heavy elements' by next to nothing, and Bi's in Bi₂Se₃ by over half.", "The remaining notes are on the crystal's structure and ground state.", "r²SCAN can give a metal moments that are too large, or that the real one lacks, and can choose the wrong order.", "r²SCAN puts the magnetic metals Cr, Fe and Co too low in energy beside many of their compounds, so this crystal's energy above the hull may be too high."], "caution": "Some of these results are doubtful; see the notes after them.", "values": {"sites": {"Co": {"Vzz_1e21_V_per_m2": 2.54, "asymmetry": 0.18, "isotope": "59Co", "quadrupole_coupling_size_MHz": 25.8, "highest_NQR_line_MHz": 5.5}, "Ru": {"Vzz_1e21_V_per_m2": 3.12, "asymmetry": 0.0, "isotope": "101Ru", "quadrupole_coupling_size_MHz": 34.7, "highest_NQR_line_MHz": 10.4}, "In": {"Vzz_1e21_V_per_m2": 9.5, "asymmetry": 0.0, "Vzz_axis": "along c", "isotope": "115In", "quadrupole_coupling_size_MHz": 177, "highest_NQR_line_MHz": 29.6}, "N": {"Vzz_1e21_V_per_m2": -1.01, "asymmetry": 0.0, "isotope": "14N", "quadrupole_coupling_size_MHz": 0.498, "highest_NQR_line_MHz": 0.373}}}, "structure": {"cell": {"a": 3.863, "c": 4.06}, "sites": [["Co", "2e", 0, 0.5, 0.5], ["Ru", "1a", 0, 0, 0], ["In", "1c", 0.5, 0.5, 0], ["N", "1b", 0, 0, 0.5]], "relaxed_in": "r²SCAN", "starting_structure": "a calculated one from the Alexandria database"}, "ground_state": {"method": "r²SCAN", "program": "dft", "energy_above_hull_meV_per_atom": 116, "magnetic_order": "ferrimagnetic", "kind_of_order_is_decided_in_this_method": false}, "notes_on_the_results": {"notes": ["By Löwdin's projections, In's p orbital along the axis of Vzz holds 0.78 electrons, and the two across it 0.79 each on average. These counts move charge from anions to cations, so they compare only between sites with like neighbours, and to about 0.03 electron. In our tests an imbalance of under 0.2 electron followed the gradient poorly.", "At Co, Ru and N, a coarser mesh of k-points may change the gradient by up to a quarter, or by 0.04 × 10²¹ V/m² where it is small.", "The gradients are those of the magnetic state, whose order, uneven filling of the orbitals or slight distortion can give a site a gradient or an asymmetry that the structure's symmetry forbids. Where it makes a site's atoms differ, the largest is given. Vzz runs from +5.23 to +9.50 at In, from +1.95 to +2.54 at Co, from −1.08 to +3.12 at Ru and from −1.01 to −0.94 at N. An NQR line leaves out the hyperfine field of that order, which would split it.", "The remaining notes are on the crystal's structure and ground state.", "In its magnetic order, a distortion shifts atoms by up to 0.06 Å, which is averaged out in the structure that is given."]}, "run_times": {"this_property": ["r²SCAN single point with electric field gradients, with its SCF unconverged (20 atoms, 864 k-points, spin-polarised): 7.0 min on 16 vCPUs (Intel Xeon).", "r²SCAN single point with electric field gradients (20 atoms, 864 k-points, spin-polarised): 16 min on 32 vCPUs (Intel Xeon).", "r²SCAN single point with electric field gradients (20 atoms, 507 k-points, spin-polarised): 11 min on 16 vCPUs (AMD EPYC).", "r²SCAN single point (20 atoms, 392 k-points, spin-polarised): 15 min on 16 vCPUs (AMD EPYC).", "Together these used 17 vCPU-hours."]}}